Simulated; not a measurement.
{"formula": "Tl3Ce2VSe6", "space_group": "C2/m", "property": "orbital make-up of the electronic states", "method": {"name": "r²SCAN+rVV10, with Löwdin's projections of the states", "program": "our DFT code", "known_error": "In our tests on 61 crystals, our DFT code and VASP agreed within 0.05 eV on a centre and 1 point on a share nine times in ten, but another choice of orbitals often changes a share by 10 to 60% of itself, and typically moves a centre by 0.1 eV, or by 0.3 for an early metal's d and 0.7 for a metal's p."}, "notes": ["Our DFT code projects the states on free atoms' orbitals, made orthogonal by Löwdin's method, and our own script averages over energy, so counts and shares are approximate.", "A shell's centre is the mean energy of the middle 80% of its filled states, over all its element's atoms, and its marks are the means around their 10% and 90% points. Its count includes its share of the bonds, so a formally empty shell has one too.", "Densities of states are of both spins, and are converged to about 5%, except beside narrow peaks and in dips. Those at the Fermi level are averaged over about 0.1 eV, so beside a steep edge they take in its tail.", "The rest of the states lies in shells that aren't named, such as most elements' outer s, or in no orbital, as between the atoms. Most metals' empty p shells aren't projected on, so their neighbours' counts and shares take in part of that weight.", "The d shell of Ce is wide enough to take in part of the neighbours' states, so its weight in the filled states and at the Fermi level can be too high.", "These states are calculated without spin–orbit coupling, which would split Ce 4f, Se 4p and Tl 6p.", "The remaining notes are on the crystal's structure and ground state.", "r²SCAN leaves the 4f electron of trivalent Ce at the Fermi level, which can make an insulator a metal. A partly filled 4f shell has several states in r²SCAN, and a calculation can end in one that is up to 0.1 eV per atom above the lowest.", "Without a U, r²SCAN+rVV10 can turn an insulating sulfide or selenide with moments into a metal, as r²SCAN did GaV₄S₈ in our tests, though most such metals had no gap in HSE06 either.", "r²SCAN+rVV10 can give a metal moments that are too large, or that the real one lacks, and can choose the wrong order."], "caution": "The crystal's structure or ground state is in some doubt; see the notes after the results.", "structure": {"cell": {"a": 7.159, "b": 12.324, "c": 8.027, "beta": 107.52}, "sites": [["Tl", "2a", 0, 0, 0], ["Tl", "4g", 0, 0.3259, 0], ["Ce", "4h", 0, 0.1656, 0.5], ["V", "2d", 0, 0.5, 0.5], ["Se", "4i", 0.2597, 0, 0.7122], ["Se", "8j", 0.2206, 0.3469, 0.7006]], "relaxed_in": "r²SCAN+rVV10", "starting_structure": "a calculated one from the Alexandria database"}, "values": {"filled_shells": {"Tl 6s": {"electrons_per_atom": 1.9, "centre_eV": -4.94, "lower_mark_eV": -6.4, "upper_mark_eV": -1.4}, "Tl 6p": {"electrons_per_atom": 1.0, "centre_eV": null, "lower_mark_eV": null, "upper_mark_eV": -1.9}, "Ce 5d": {"electrons_per_atom": 1.9, "centre_eV": null, "lower_mark_eV": null, "upper_mark_eV": -1.6}, "Ce 4f": {"electrons_per_atom": 1.1, "centre_eV": -0.4, "lower_mark_eV": -2.0, "upper_mark_eV": 0.0}, "V 3d": {"electrons_per_atom": 3.6, "centre_eV": -1.27, "lower_mark_eV": -3.2, "upper_mark_eV": -0.2}, "Se 4p": {"electrons_per_atom": 4.6, "centre_eV": -2.56, "lower_mark_eV": -4.3, "upper_mark_eV": -1.4}}, "states_at_the_fermi_level_per_eV_per_atom": null, "mean_states_per_eV_per_atom_in_ranges_from_the_fermi_level": {"−1.5 to 0 eV": 0.47, "−0.3 to 0 eV": 0.7, "0 to 0.3 eV": 0.28, "0 to 1.5 eV": 0.69}, "shares_at_the_fermi_level_percent": {"Ce 4f": 78, "V 3d": 16, "Se 4p": 3, "Ce 5d": 1, "Tl 6s": 1, "Tl 6p": 1, "the rest": 1}, "states_at_the_fermi_level_per_eV_per_atom_of_its_element": null}, "ground_state": {"method": "r²SCAN+rVV10", "program": "our DFT code", "energy_above_hull_meV_per_atom": 48, "magnetic_order": "ferrimagnetic", "kind_of_order_is_decided_in_this_method": false}, "notes_on_the_results": {"notes": ["Part of Tl 6p lies far down, among the s bands, which pull its lower mark down to −12.7 eV, and can pull its centre too, which comes out at −4.67 eV, so neither is given as a value.", "Part of Ce 5d lies far down, among the s bands, which pull its lower mark down to −11.8 eV, and can pull its centre too, which comes out at −3.69 eV, so neither is given as a value.", "Energies are from the Fermi level, and states are counted down to −12 eV, or −17 for Tl 6s, Tl 6p, Ce 5d, V 3d and Se 4p. A shell may have gaps between its marks, so its centre is a mean and needn't be a level. Weight in a distant band can pull a mark far out, and the centre too.", "No value is given for the states at the Fermi level, since the states vary too steeply with energy there for an average to describe them.", "Within 1.5 eV of the Fermi level the density of states, per eV and atom and averaged over about 0.1 eV, is highest (3.11) at the upper end of that range. Unaveraged, it is under 0.002, as in a gap or a very light band, from about +0.20 to +0.85 eV.", "The remaining notes are on the crystal's structure and ground state.", "The magnetic order is undecided, since most of the net moment is that of V spins, alone or in chains or layers, on which the other spins' couplings largely cancel, and no order was obtained that differs only in that these alternate.", "The ground state's Fermi level lies about 0.1 eV below a gap of about 0.7 eV, with 1 hole between them for every 12 atoms."]}, "run_times": {"this_property": ["Our DFT code, r²SCAN+rVV10 single point with density of states (12 atoms, 180 k-points, 1,089-point k-mesh for the density of states, spin-polarised): 8.8 min on 16 vCPUs (Intel Xeon)."]}}